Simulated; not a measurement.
{"formula": "MnIrZn2", "space_group": "Fm-3m", "property": "magnetocrystalline anisotropy and orbital moments", "method": {"name": "r²SCAN with spin–orbit coupling, in the projected form, by second variation, summed by tetrahedra", "program": "dft", "known_error": "On 20 ferromagnetic metals in our tests, given their measured structures and orders, it had the measured easy direction for 16 and the anisotropy constant within a factor of two for 10, but another order can reverse its sign. r²SCAN has no unique form for spins that can tilt. On 60 random magnets with small cells, in the DFT code but with smearing, older PAW data and coarser k-meshes, the spin–orbit part in its multicollinear form, which we trust less, differed from the projected form's by a median of 21%, and had the other sign for 6. In the projected form, second variation came within 10% of self-consistent runs for 56 of the 58 of those that had both."}, "notes": ["In the calculated order, spins are opposed in half of the Mn–Mn pairs at 4.26 Å and in all at 6.03 Å. The real crystal's pattern can be another.", "With so heavy an element, second variation can be a third off a self-consistent result.", "The anisotropy is for 0 K, and includes the dipolar energy. We haven't tested the orbital moments against measurements.", "The remaining notes are on the crystal's structure and ground state.", "r²SCAN can give a metal moments that are too large, or that the real one lacks, and can choose the wrong order."], "caution": "The crystal's structure or ground state is in some doubt; see the notes after the results.", "structure": {"cell": {"a": 6.03}, "sites": [["Mn", "4a", 0, 0, 0], ["Ir", "4b", 0.5, 0.5, 0.5], ["Zn", "8c", 0.25, 0.25, 0.25]], "relaxed_in": "r²SCAN", "starting_structure": "a calculated one from the Open Quantum Materials Database"}, "values": {"anisotropy_constant_MJ_per_m3": -6.68, "anisotropy_energy_meV_per_magnetic_atom": -2.3, "easy_plane_at_right_angles_to": "[1 1 −1]", "direction_is_clear_of_the_k_point_error": true, "orbital_moments_μB": {"spins along [1 1 −1]": {"Mn": 0.036}, "spins along [1 −1 0]": {"Mn": 0.04}}}, "ground_state": {"method": "r²SCAN", "program": "dft", "energy_above_hull_meV_per_atom": 0, "magnetic_order": "antiferromagnetic"}, "notes_on_the_results": {"notes": ["Spin–orbit coupling is added to the collinear state by second variation. In r²SCAN the spin moments within atomic spheres are Mn ±3.85 μB.", "The spins lie in the plane at right angles to [1 1 −1]. Along [1 1 −1] they cost 2.28 meV per magnetic atom more, so K = −6.68 MJ/m³, to within about 0.27 from the k-points and how they are summed. The order has less symmetry than the crystal, and this is for the domain whose spins are reversed by the shortest step along [110] and kept by that along [011].", "In meV per magnetic atom, the energy along [1 −1 0] less that along [1 1 −1] is made of −2.17 from spin–orbit coupling in second variation with smearing, −0.04 from removing the smearing and −0.07 from the dipolar fields between the atoms (without a sample's shape). Half the change in each element's spin–orbit energy is Mn −0.03, Ir −1.94, Zn +0.05. That splits what two elements cause together equally between them, and would add up to the first part if second order were exact.", "Orbital moments are means over a site's atoms, projected on orthogonalised (Löwdin) atomic orbitals, in second variation, and positive where parallel to the atom's spin.", "The dipolar part is summed over the spin density of the run without spin–orbit coupling. It leaves out each atom's field on itself, taking an atom to be all the points that lie nearest to it.", "In its projected form, r²SCAN sees the spin density only along the direction that is being tested, so a tilt of the spins away from that direction has no exchange field.", "The finest k-mesh has 3,136 points. The directions' energies are summed on it by tetrahedra, which have no smearing but converge more slowly with the k-mesh. The density, the spin and orbital moments and the elements' shares have a Gaussian smearing of 0.1 eV. The PAW data and the cutoff, of 627 eV, are the defaults of the DFT code.", "The remaining notes are on the crystal's structure and ground state.", "In its magnetic order, a distortion strains the crystal by up to 0.3%, which is averaged out in the structure that is given."]}, "run_times": {"this_property": ["r²SCAN single point (8 atoms, 392 k-points, spin-polarised): 26 s on 4 vCPUs (Intel Xeon).", "NumPy and SciPy, dipolar sum over the spin density: 6 s on 4 vCPUs (Intel Xeon).", "r²SCAN single point with force-theorem magnetic anisotropy, continued from the converged state, 2 runs (8 atoms, 392 k-points, spin-polarised): 73 s and 3.8 min (3,136-point k-mesh for the non-self-consistent bands) on 4 vCPUs (Intel Xeon).", "Together these used 22 vCPU-minutes."]}}